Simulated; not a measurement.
{"formula": "Ba8In2Si", "space_group": "C2/m", "property": "electric field gradients and quadrupole couplings", "method": {"name": "r²SCAN", "program": "dft", "known_error": "These runs use the DFT code's usual PAW data, as the ground state did."}, "notes": ["The gradients are for atoms at rest. Vzz is the tensor's principal value of largest size. A coupling is the size of eQVzz/h, for the isotope's tabulated quadrupole moment Q (Stone, IAEA, INDC(NDS)-0833, 2021). A site's number counts its element's sites in the structure's order.", "Spin–orbit coupling is left out, which can move the gradients at and beside In. In our tests it moved some heavy elements' by next to nothing, and Bi's in Bi₂Se₃ by over half.", "The gradients are those of the magnetic state, whose order, uneven filling of the orbitals or slight distortion can give a site a gradient or an asymmetry that the structure's symmetry forbids. Where it makes a site's atoms differ, the largest is given. An NQR line leaves out the hyperfine field of that order, which would split it."], "caution": "Some of these results are doubtful; see the notes after them.", "structure": {"cell": {"a": 21.23, "b": 5.98, "c": 8.246, "beta": 108.61}, "sites": [["Ba", "4i", 0.0963, 0, 0.4181], ["Ba", "4i", 0.1568, 0, 0.9484], ["Ba", "4i", 0.29, 0, 0.7036], ["Ba", "4i", 0.4757, 0, 0.2022], ["In", "4i", 0.319, 0, 0.3014], ["Si", "2a", 0, 0, 0]], "relaxed_in": "r²SCAN", "starting_structure": "a calculated one from the Alexandria database"}, "values": {"sites": {"Ba1": {"Vzz_1e21_V_per_m2": -10.0, "asymmetry": 0.8, "isotope": "137Ba", "quadrupole_coupling_size_MHz": 57.1, "highest_NQR_line_MHz": 31.5}, "Ba2": {"Vzz_1e21_V_per_m2": -5.92, "asymmetry": 0.5, "isotope": "137Ba", "quadrupole_coupling_size_MHz": 33.8, "highest_NQR_line_MHz": 17.6}, "Ba3": {"Vzz_1e21_V_per_m2": 3.02, "asymmetry": 0.44, "isotope": "137Ba", "quadrupole_coupling_size_MHz": 17.2, "highest_NQR_line_MHz": 8.89}, "Ba4": {"Vzz_1e21_V_per_m2": 6.32, "asymmetry": 0.32, "isotope": "137Ba", "quadrupole_coupling_size_MHz": 36.1, "highest_NQR_line_MHz": 18.3}, "In": {"Vzz_1e21_V_per_m2": -9.19, "asymmetry": 0.56, "Vzz_axis": "along b", "isotope": "115In", "quadrupole_coupling_size_MHz": 172, "highest_NQR_line_MHz": 27.8}, "Si": {"Vzz_1e21_V_per_m2": -1.81, "asymmetry": 0.27}}}, "ground_state": {"method": "r²SCAN", "program": "dft", "energy_above_hull_meV_per_atom": null, "magnetic_order": "ferromagnetic", "kind_of_order_is_decided_in_this_method": false}, "notes_on_the_results": {"notes": ["By Löwdin's projections in the DFT code, In's p orbital along the axis of Vzz holds 0.89 electrons, and the two across it 0.81 each on average. These counts move charge from anions to cations, so they compare only between sites with like neighbours, and to about 0.03 electron. In our tests an imbalance of under 0.2 electron followed the gradient poorly.", "At Ba1, Ba2, Ba3, Ba4 and Si, a coarser mesh of k-points may change the gradient by up to a quarter, or by 0.04 × 10²¹ V/m² where it is small.", "Where the asymmetry is near 1, Vzz's sign and axis say little.", "The remaining notes are on the crystal's structure and ground state.", "The magnetic order is undecided, since a rougher run with opposed spins, which are slight within the atomic spheres, ended near or below parallel spins and wasn't followed up. DFT often gives a metal weak moments that the real one lacks, so this one's may not be real.", "We don't give the energy above the hull, which is in doubt."]}, "run_times": {"this_property": ["r²SCAN single point with electric field gradients (11 atoms, 432 k-points, spin-polarised): 2.8 min on 16 vCPUs (Intel Xeon).", "r²SCAN single point with electric field gradients on a coarser k-mesh as a check (11 atoms, 200 k-points, spin-polarised): 1.8 min on 16 vCPUs (Intel Xeon).", "r²SCAN single point, 2 runs (11 atoms, 240 k-points, spin-polarised): 73 s to 4.7 min each on 16 vCPUs (AMD EPYC).", "Together these used 2.8 vCPU-hours."]}}